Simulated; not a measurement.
{"formula": "Ba2MgRhO6", "space_group": "Fm-3m", "property": "band gap and magnetic moments under pressure", "method": {"name": "r²SCAN, from cells of slightly less and more volume with the shape and atoms relaxed, at 0 K", "program": "dft", "known_error": "In our tests of r²SCAN on nine mostly stiff crystals without moments, the gap's dE/d ln V was on average 1.0 eV from the measured one and its dE/dP 7 meV per GPa, though a soft crystal's error per GPa can be many times that, and those tests say nothing of a magnet's slopes."}, "notes": ["The remaining notes are on the crystal's structure and ground state.", "r²SCAN can choose the wrong magnetic order, or give one to a crystal that really has none."], "caution": "Some of these results are doubtful; see the notes after them.", "structure": {"cell": {"a": 8.064}, "sites": [["Ba", "8c", 0.25, 0.25, 0.25], ["Mg", "4a", 0, 0, 0], ["Rh", "4b", 0.5, 0.5, 0.5], ["O", "24e", 0.2598, 0, 0]], "relaxed_in": "r²SCAN", "starting_structure": "a calculated one from the Alexandria database"}, "values": {"gap_slope_with_pressure_meV_per_GPa": 4.8, "gap_slope_with_log_volume_eV": -0.62, "least_direct_gap_slope_with_log_volume_eV": -0.62, "log_moment_slope_with_log_volume": 0.22, "hydrostatic_bulk_modulus_GPa": 130}, "ground_state": {"method": "r²SCAN", "program": "dft", "energy_above_hull_meV_per_atom": 0, "band_gap_eV": 0.29, "magnetic_order": "antiferromagnetic"}, "notes_on_the_results": {"notes": ["With 1% less and more volume (steps of 0.01 in ln V), and the shape and atoms relaxed, in the same magnetic order, the pressure changes by +1.33 and −1.27 GPa, which is a bulk modulus of 130 GPa.", "The r²SCAN gap changes by +6 meV when squeezed and by −6 meV when stretched, so dE/d ln V is −0.62 eV and dE/dP is 4.8 meV per GPa.", "The gap stays direct, so the least direct gap has nearly the same slope.", "The integral of the spin density's size, which is 0.29 μB per atom, changes by −0.22% when squeezed and by +0.22% when stretched, so d ln m/d ln V is 0.22.", "A slope of under 1 eV in the volume is within the method's error, so even its sign is unsure.", "The remaining notes are on the crystal's structure and ground state.", "Without a U, the gap in r²SCAN of a compound with moments on an open d shell can be several times too narrow.", "The ground state leaves out spin–orbit coupling, which is strong on Rh, and can change or remove the moments, and with them the order and any gap."]}, "run_times": {"this_property": ["r²SCAN relaxation in a fixed cell, 5 runs (20 atoms, 150 k-points, spin-polarised): from 13 s (1 step) to 17 s (3 steps) on 16 vCPUs (AMD EPYC), summing to 74 s.", "r²SCAN single point with band energies, 3 runs (20 atoms, 150 k-points, bands at 79 k-points, spin-polarised): 20 to 24 s each on 16 vCPUs (AMD EPYC), summing to 66 s.", "Together these used 37 vCPU-minutes."]}}